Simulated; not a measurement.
{"material": "MnNi₃ on Si(001)", "family": "metallic compounds on silicon and germanium", "design": {"semiconductor": "Si", "face": "(001)", "contact": "MnNi3"}, "method": "Our DFT code. The contact is strained by up to 7% to fit the semiconductor's face, in up to eight orientations. For each, the learned potential PET-MAD searches where the two crystals end and how their outer atoms lie. Cells are ranked by its interface energy plus its energy for straining 1 nm of the contact. The lowest four, of those within 0.4 J/m² of the lowest, are relaxed in r²SCAN with PAW at 480 eV. Each alternates semiconductor and contact, with no vacuum and two interfaces, which are searched separately. Unless the face is polar, its barrier is the mean of the two. The electrostatic potential in the semiconductor's middle places the bulk's HSE06 band edges against r²SCAN's Fermi level, and the result is the mean over the cells. A cell's k-mesh is shifted to leave out the zone's centre and its other high-symmetry points, so that r²SCAN's narrow gap holds the Fermi level back less. VASP supplied the edges' small steps from the k-mesh to the true extrema, and the valence edge's rise by spin–orbit coupling.", "check_against_measurements": {"summary": "This method failed its comparison with measurements on such contacts. Against published barriers of 12 compound contacts on Si and Ge, half of them sputtered nitrides and most with one reading, it was 0.30 eV off (root mean square). The difference between two contacts was 0.36 eV off, which is worse than the 0.26 eV of predicting none, and had the right sign in only 7 of 18 pairs that differ by 0.2 eV or more. Three of the nitrides, including the worst miss, had an amorphous layer at the interface, which the calculation lacks, but it fails without them too. SiGe and interface energies are unchecked. So these values are this method's, and aren't known to be a real contact's.", "properties": {}}, "no_result": "1 of its 1 cells gave no result, as their electrons didn't reach self-consistency, their distances or energies were impossible, or their runs were lost.", "run_times": ["structure search with the learned potential PET-MAD, 2 runs (144 to 232 atoms): 1,020 to 1,312 s each on 16 vCPUs (AMD EPYC)."]}